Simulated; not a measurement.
{"series": "Ions by the loss of H from BH(NMe2)ₙ, in the gas", "what_changes": "the number of NMe2 ligands, n", "about": "These values are gathered from the members' own records, and the series may have further members that aren't given here. A pair of members is compared in the methods that have both. The methods disagree on it if two put it in opposite orders, each by more than any stated margin, and it's otherwise too close to tell if one is within that margin. Signs are counted likewise. A percentage is null where the mean size is within the margin. Agreement between methods doesn't show that they're right.", "quantities": [{"quantity": "the threshold at 0 K of dissociative attachment, with the electron on what is lost, in eV", "methods_and_checks": ["A threshold is the least energy that an electron has to bring for the parts at rest, with no barrier or resonance calculated, and a negative one means that the step gives out energy. Single points in PySCF, in a triple-zeta basis with diffuse functions (quadruple zeta for CCSD(T)), on ωB97X-D3(BJ) structures, with a shared spin–orbit shift and, unless the value is vertical, zero-point energy. A member may never have been made. Each ion has the lowest form that any start reached. Other isomers weren't searched for, and may lie lower. Thresholds of attachment aren't checked against measurements."], "members": [{"member": "e⁻ + BH → B + H⁻", "ωB97M-V": 2.78, "PBE0-D3(BJ)": 2.76, "r²SCAN-D4": 2.61, "B2GP-PLYP-D3(BJ)": 2.89, "CCSD(T)": 2.78}, {"member": "e⁻ + BH(NMe2) → B(NMe2) + H⁻", "ωB97M-V": 2.1, "PBE0-D3(BJ)": 2.55, "r²SCAN-D4": 2.59, "B2GP-PLYP-D3(BJ)": 2.51, "CCSD(T)": 2.19}, {"member": "e⁻ + BH(NMe2)2 → B(NMe2)2 + H⁻", "ωB97M-V": 3.8, "PBE0-D3(BJ)": 3.73, "r²SCAN-D4": 3.59, "B2GP-PLYP-D3(BJ)": 3.92, "CCSD(T)": 3.78}], "agreement": {"margin": 0.05, "all methods": {"on_each_member's_sign": {"agree": 3, "disagree": 0}, "on_each_pair's_order": {"agree": 2, "disagree": 0, "too_close_to_tell": 1}}, "PBE0-D3(BJ) against ωB97M-V": {"on_each_member's_sign": {"agree": 3, "disagree": 0}, "on_each_pair's_order": {"agree": 3, "disagree": 0}, "mean_difference": 0.12, "mean_absolute_difference_as_percent_of_the_mean_size": 6.2, "mean_absolute_difference_in_changes_between_members_as_percent_of_their_mean_size": 30.6}, "r²SCAN-D4 against ωB97M-V": {"on_each_member's_sign": {"agree": 3, "disagree": 0}, "on_each_pair's_order": {"agree": 2, "disagree": 0, "too_close_to_tell": 1}, "mean_difference": 0.0367, "mean_absolute_difference_as_percent_of_the_mean_size": 10.0, "mean_absolute_difference_in_changes_between_members_as_percent_of_their_mean_size": 41.2}, "B2GP-PLYP-D3(BJ) against ωB97M-V": {"on_each_member's_sign": {"agree": 3, "disagree": 0}, "on_each_pair's_order": {"agree": 3, "disagree": 0}, "mean_difference": 0.213, "mean_absolute_difference_as_percent_of_the_mean_size": 7.4, "mean_absolute_difference_in_changes_between_members_as_percent_of_their_mean_size": 17.6}, "CCSD(T) against ωB97M-V": {"on_each_member's_sign": {"agree": 3, "disagree": 0}, "on_each_pair's_order": {"agree": 3, "disagree": 0}, "mean_difference": 0.0233, "mean_absolute_difference_as_percent_of_the_mean_size": 1.3, "mean_absolute_difference_in_changes_between_members_as_percent_of_their_mean_size": 6.5}}}, {"quantity": "the threshold at 0 K of dissociative ionisation, in eV", "methods_and_checks": ["A threshold is the least energy that an electron has to bring for the parts at rest, with no barrier or resonance calculated, and a negative one means that the step gives out energy. Single points in PySCF, in a triple-zeta basis with diffuse functions (quadruple zeta for CCSD(T)), on ωB97X-D3(BJ) structures, with a shared spin–orbit shift and, unless the value is vertical, zero-point energy. A member may never have been made. Each ion has the lowest form that any start reached. Other isomers weren't searched for, and may lie lower. The check that follows covers only the members that are marked as within it. On 16 measured thresholds of dissociative ionisation (of halomethanes, three hydrides and three carbonyls), ωB97M-V is off by a mean of 0.25 eV (2.1%), which passes the limit of 3% that was set beforehand, as do its trends."], "members": [{"member": "e⁻ + BH → B⁺ + H + 2 e⁻", "ωB97M-V": 11.79, "PBE0-D3(BJ)": 11.99, "r²SCAN-D4": 12.05, "B2GP-PLYP-D3(BJ)": 11.86, "CCSD(T)": 11.73}, {"member": "e⁻ + BH(NMe2) → B(NMe2)⁺ + H + 2 e⁻", "ωB97M-V": 11.29, "PBE0-D3(BJ)": 11.3, "r²SCAN-D4": 11.29, "B2GP-PLYP-D3(BJ)": 11.22, "CCSD(T)": 11.33}, {"member": "e⁻ + BH(NMe2)2 → B(NMe2)2⁺ + H + 2 e⁻", "ωB97M-V": 9.38, "PBE0-D3(BJ)": 9.32, "r²SCAN-D4": 9.36, "B2GP-PLYP-D3(BJ)": 9.28, "CCSD(T)": 9.44}], "agreement": {"margin": 0.05, "all methods": {"on_each_member's_sign": {"agree": 3, "disagree": 0}, "on_each_pair's_order": {"agree": 3, "disagree": 0}}, "PBE0-D3(BJ) against ωB97M-V": {"on_each_member's_sign": {"agree": 3, "disagree": 0}, "on_each_pair's_order": {"agree": 3, "disagree": 0}, "mean_difference": 0.05, "mean_absolute_difference_as_percent_of_the_mean_size": 0.8, "mean_absolute_difference_in_changes_between_members_as_percent_of_their_mean_size": 10.8}, "r²SCAN-D4 against ωB97M-V": {"on_each_member's_sign": {"agree": 3, "disagree": 0}, "on_each_pair's_order": {"agree": 3, "disagree": 0}, "mean_difference": 0.08, "mean_absolute_difference_as_percent_of_the_mean_size": 0.9, "mean_absolute_difference_in_changes_between_members_as_percent_of_their_mean_size": 11.6}, "B2GP-PLYP-D3(BJ) against ωB97M-V": {"on_each_member's_sign": {"agree": 3, "disagree": 0}, "on_each_pair's_order": {"agree": 3, "disagree": 0}, "mean_difference": -0.0333, "mean_absolute_difference_as_percent_of_the_mean_size": 0.7, "mean_absolute_difference_in_changes_between_members_as_percent_of_their_mean_size": 7.1}, "CCSD(T) against ωB97M-V": {"on_each_member's_sign": {"agree": 3, "disagree": 0}, "on_each_pair's_order": {"agree": 3, "disagree": 0}, "mean_difference": 0.0133, "mean_absolute_difference_as_percent_of_the_mean_size": 0.5, "mean_absolute_difference_in_changes_between_members_as_percent_of_their_mean_size": 5.0}}}, {"quantity": "the threshold at 0 K of dissociative attachment, with the electron on what remains, in eV", "methods_and_checks": ["A threshold is the least energy that an electron has to bring for the parts at rest, with no barrier or resonance calculated, and a negative one means that the step gives out energy. Single points in PySCF, in a triple-zeta basis with diffuse functions (quadruple zeta for CCSD(T)), on ωB97X-D3(BJ) structures, with a shared spin–orbit shift and, unless the value is vertical, zero-point energy. A member may never have been made. Each ion has the lowest form that any start reached. Other isomers weren't searched for, and may lie lower. Thresholds of attachment aren't checked against measurements."], "members": [{"member": "e⁻ + BH → B⁻ + H", "ωB97M-V": 3.22, "PBE0-D3(BJ)": 2.88, "r²SCAN-D4": 2.72, "B2GP-PLYP-D3(BJ)": 3.18, "CCSD(T)": 3.24}, {"member": "e⁻ + BH(NMe2)2 → B(NMe2)2⁻ + H", "ωB97M-V": 4.58, "PBE0-D3(BJ)": 4.54, "r²SCAN-D4": 4.5, "B2GP-PLYP-D3(BJ)": 4.6, "CCSD(T)": 4.5}], "agreement": {"margin": 0.05, "all methods": {"on_each_member's_sign": {"agree": 2, "disagree": 0}, "on_each_pair's_order": {"agree": 1, "disagree": 0}}, "PBE0-D3(BJ) against ωB97M-V": {"on_each_member's_sign": {"agree": 2, "disagree": 0}, "on_each_pair's_order": {"agree": 1, "disagree": 0}, "mean_difference": -0.19, "mean_absolute_difference_as_percent_of_the_mean_size": 4.9, "mean_absolute_difference_in_changes_between_members_as_percent_of_their_mean_size": 22.1}, "r²SCAN-D4 against ωB97M-V": {"on_each_member's_sign": {"agree": 2, "disagree": 0}, "on_each_pair's_order": {"agree": 1, "disagree": 0}, "mean_difference": -0.29, "mean_absolute_difference_as_percent_of_the_mean_size": 7.4, "mean_absolute_difference_in_changes_between_members_as_percent_of_their_mean_size": 30.9}, "B2GP-PLYP-D3(BJ) against ωB97M-V": {"on_each_member's_sign": {"agree": 2, "disagree": 0}, "on_each_pair's_order": {"agree": 1, "disagree": 0}, "mean_difference": -0.01, "mean_absolute_difference_as_percent_of_the_mean_size": 0.8, "mean_absolute_difference_in_changes_between_members_as_percent_of_their_mean_size": 4.4}, "CCSD(T) against ωB97M-V": {"on_each_member's_sign": {"agree": 2, "disagree": 0}, "on_each_pair's_order": {"agree": 1, "disagree": 0}, "mean_difference": -0.03, "mean_absolute_difference_as_percent_of_the_mean_size": 1.3, "mean_absolute_difference_in_changes_between_members_as_percent_of_their_mean_size": 7.4}}}]}